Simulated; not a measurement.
{"formula": "Tl2MgF8", "space_group": "C2/m", "property": "band gap", "method": {"name": "HSE06, without phonons or spin–orbit coupling, but for the values that name the coupling", "program": "dft"}, "notes": ["The change that spin–orbit coupling makes to the gap is from HSE06 made self-consistent with it.", "Coordinates of k are in the reciprocal axes of the conventional cell."], "structure": {"cell": {"a": 9.101, "b": 6.9, "c": 4.789, "beta": 107.27}, "sites": [["Tl", "4i", 0.3245, 0, 0.5991], ["Mg", "2a", 0, 0, 0], ["F", "4i", 0.1355, 0, 0.7601], ["F", "4i", 0.4243, 0, 0.2217], ["F", "8j", 0.1431, 0.1915, 0.2608]], "relaxed_in": "r²SCAN", "starting_structure": "a calculated one from the Alexandria database"}, "values": {"band_gap_eV": 4.3, "gap_type": "direct", "valence_top_at": "Γ", "conduction_bottom_at": "Γ", "least_direct_gap_eV": 4.3, "band_gap_with_spin_orbit_eV": 4.32, "least_direct_gap_with_spin_orbit_eV": 4.32}, "ground_state": {"method": "r²SCAN", "program": "dft", "energy_above_hull_meV_per_atom": 16, "band_gap_eV": 2.89, "band_gap_with_spin_orbit_eV": 2.9, "magnetic_order": "none"}, "notes_on_the_results": {"notes": ["The valence bands are as high at the zone-boundary point k = (1, 0, 0), to within 0.01 eV."], "on_the_method": {"known_error": "In our tests on ten ionic halides to which it gave 4 to 6 eV, HSE06 was 1.1 to 2.6 eV narrower than the measured band gap."}}, "run_times": {"this_property": ["HSE06 single point with band energies, 2 runs (11 atoms): 8 s (36 k-points, bands at 1 k-point) and 14 s (75 k-points, bands at 6 k-points) on 16 vCPUs (AMD EPYC).", "HSE06+SOC single point with band energies (11 atoms, 36 k-points, bands at 1 k-point): 28 s on 16 vCPUs (AMD EPYC).", "Together these used 13 vCPU-minutes."]}}